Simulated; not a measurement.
{"formula": "TlFe(AsO4)2", "space_group": "I-4m2", "property": "magnetocrystalline anisotropy and orbital moments", "method": {"name": "r²SCAN with spin–orbit coupling, in the projected form, by second variation", "program": "dft", "known_error": "On insulators with first-row d³ or high-spin d⁵ ions in our tests, it missed the measured anisotropy by up to 0.35 meV per magnetic atom. On eight of those in the DFT code, second variation missed by up to 0.13 meV, which was half of that crystal's measured value, and gave the wrong sign for one with a tiny anisotropy. r²SCAN has no unique form for spins that can tilt. On 60 random magnets with small cells, in the DFT code but with older PAW data and coarser k-meshes, the spin–orbit part in its multicollinear form, which we trust less, differed from the projected form's by a median of 21%, and had the other sign for 6. In the projected form, second variation came within 10% of self-consistent runs for 56 of the 58 of those that had both."}, "notes": ["The anisotropy is for 0 K, and includes the dipolar energy. We haven't tested the orbital moments against measurements.", "An element's sites are numbered as they come in the structure.", "The remaining notes are on the crystal's structure and ground state.", "In our tests on oxides, the gap in r²SCAN with a U missed measured ones by 0.5 eV on average, and was about as often too wide as too narrow.", "r²SCAN+U can choose the wrong magnetic order, or give one to a crystal that really has none."], "values": {"anisotropy_constant_MJ_per_m3": 0.049, "anisotropy_energy_meV_per_magnetic_atom": 0.044, "easy_axis": "[110]", "hard_axis": "c", "direction_is_clear_of_the_known_error": false, "orbital_moments_μB": {"spins along [110]": {"Fe": 0.018}, "spins along [1 −1 0]": {"Fe": 0.018}}}, "structure": {"cell": {"a": 6.809, "c": 6.17}, "sites": [["Tl", "2a", 0, 0, 0], ["Fe", "2c", 0, 0.5, 0.25], ["As", "2b", 0, 0, 0.5], ["As", "2d", 0, 0.5, 0.75], ["O", "8i", 0.1918, 0, 0.6757], ["O", "8i", 0.3222, 0, 0.0596]], "relaxed_in": "r²SCAN+U (U = 2.5 eV on Fe)", "starting_structure": "a calculated one from the Alexandria database"}, "ground_state": {"method": "r²SCAN+U", "program": "dft", "energy_above_hull_meV_per_atom": 91, "magnetic_order": "antiferromagnetic"}, "notes_on_the_results": {"notes": ["In the calculated order, spins are opposed in half of the Fe–Fe pairs at 5.72 Å and in none at 6.17 Å. The real crystal's pattern can be another.", "Spin–orbit coupling is added to the collinear state by second variation. In r²SCAN the spin moments within atomic spheres are Fe ±4.05, O1 ±0.06, O2 ±0.08 μB. This calculation leaves out the U, so its moments and gap differ from the ground state's. Without spin–orbit coupling, and on a rough k-mesh, the gap is about 2.1 eV.", "The easiest direction comes out as [110]. Spins along [1 −1 0] cost 0.044 meV per magnetic atom more, and along c, the hardest, 0.049. The barrier between the first two is K = 0.049 MJ/m³. K is less than semilocal functionals usually miss by in an insulator, so which direction is easier isn't settled. The order has less symmetry than the crystal, and this is for the domain whose spins are reversed by the shortest step along [1 −1 1] and kept by that along [111].", "In meV per magnetic atom, the energy along [1 −1 0] less that along [110] is made of −0.007 from spin–orbit coupling in second variation and +0.051 from the dipolar fields between the atoms (without a sample's shape). Half the change in each element's spin–orbit energy is Tl −0.004, Fe +0.001, As −0.003, O −0.001. That splits what two elements cause together equally between them, and would add up to the first part if second order were exact.", "Orbital moments are means over a site's atoms, projected on orthogonalised (Löwdin) atomic orbitals, in second variation, and positive where parallel to the atom's spin.", "The dipolar part is summed over the spin density of the run without spin–orbit coupling. It leaves out each atom's field on itself, taking an atom to be all the points that lie nearest to it.", "In its projected form, r²SCAN sees the spin density only along the direction that is being tested, so a tilt of the spins away from that direction has no exchange field.", "The finest k-mesh has 256 points, with a smearing of 0.05 eV. The directions are compared by their free energies at that smearing. The PAW data and the cutoff, of 594 eV, are the defaults of the DFT code."]}, "run_times": {"this_property": ["r²SCAN single point (24 atoms, 32 k-points, spin-polarised): 35 s on 4 vCPUs (Intel Xeon).", "NumPy and SciPy, dipolar sum over the spin density: 25 s on 4 vCPUs (Intel Xeon).", "r²SCAN single point with force-theorem magnetic anisotropy, continued from the converged state, 2 runs (24 atoms, 32 k-points, spin-polarised): 2.4 min and 8.2 min (256-point k-mesh for the non-self-consistent bands) on 4 vCPUs (Intel Xeon).", "Together these used 46 vCPU-minutes."]}}